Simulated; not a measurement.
{"formula": "SnSiO3", "space_group": "R-3", "property": "refractive index and optical absorption", "method": {"name": "r²SCAN+rVV10 by independent particles, moved to HSE06's gap, without excitons, local fields, phonons or spin–orbit coupling", "program": "dft", "known_error": "In our tests on 54 crystals with direct gaps over 1.2 eV, it missed the refractive index measured below the gap by 3% on average, while Abbe numbers were about a quarter too high, and absorption near the edge was often only half the measured."}, "notes": ["Local fields would lower the index and the absorption most for light polarised perpendicular to its layers. In our tests on four layered semiconductors, that index less the one within the layers was 0.2 to 0.6 too high, so a large birefringence may be half the real one, and a small one many times too small or of the wrong sign.", "The onsets share the error of HSE06's gap. In our tests on 31 oxides and halides of Zn, Cd, Ga, In, Ge, Sn or Sb, HSE06's gap was nearly always narrower than the measured one, by 0.55 eV on average.", "Coordinates of k are in the reciprocal axes of the conventional cell.", "The remaining notes are on the crystal's structure and ground state.", "The gap in r²SCAN+rVV10 is typically 20 to 30% too narrow, by our tests."], "caution": "Some of these results are doubtful; see the notes after them.", "values": {"refractive_index_at_long_wavelengths": 2.05, "electronic_permittivity": 4.2, "refractive_index_at_589_nm": 2.13, "refractive_index_at_589_nm_by_polarisation": {"across c": 2.17, "along c": 2.07}, "birefringence_at_long_wavelengths": 0.068, "birefringence_at_589_nm": 0.099, "abbe_number": null, "onset_of_direct_absorption_at_1_per_μm_eV": 3.9, "onset_above_band_gap_eV": 1.56, "onset_of_direct_absorption_at_10_per_μm_eV": 3.99, "direct_absorption_at_589_nm_per_μm": 0, "efficiency_of_an_ideal_solar_cell_0.5_μm_thick_by_direct_absorption_percent": 0.0}, "structure": {"cell": {"a": 4.69, "c": 20.961}, "sites": [["Sn", "6c", 0, 0, 0.1043], ["Si", "6c", 0, 0, 0.3333], ["O", "18f", 0.0003, 0.3714, 0.0466]], "relaxed_in": "r²SCAN+rVV10", "starting_structure": "a calculated one from the Open Quantum Materials Database"}, "ground_state": {"method": "r²SCAN+rVV10", "program": "dft", "energy_above_hull_meV_per_atom": 50, "magnetic_order": "none"}, "notes_on_the_results": {"notes": ["Every transition is moved up by 0.66 eV, which makes the least direct gap 3.90 eV, as in HSE06. The band gap in HSE06 is 2.34 eV, and without phonons nothing is absorbed between the two.", "The transition across r²SCAN+rVV10's least direct gap, at a point near k = (0.26, 0.24, 0.82), is allowed: its Kane energy 2|p|²/m is 1.87 eV, as a mean over polarisations (2.6 across c and 0.41 along c).", "The polarisations' onsets lie close together: their spread, from where one reaches 1 per μm to where all do, is 0.02 eV.", "Up to 11 eV, the mean ε₂, smoothed, has peaks of 6.1 at 4.8 eV, 5.8 at 6.0 eV, 2.4 at 9.1 eV and 2.2 at 10.5 eV.", "The mean index rises by 0.0706 from 656 to 486 nm, for an Abbe number of 16.1, which doesn't count, since with phonons the crystal would absorb some of that light across its indirect gap.", "Sunlight (AM1.5G) offers 8.3 mA/cm² above the band gap of 2.34 eV, of which a film 500 nm thick on a mirror, with no reflection at its front, absorbs 0.0 by direct transitions. With only the radiative loss of a perfect absorber with that gap, a film's efficiency would be 0.0%. With so indirect a gap a real film also absorbs with a phonon's help, as silicon does, and could be far more efficient.", "The remaining notes are on the crystal's structure and ground state.", "Another structure of this formula, one from the Materials Project in space group P2/c, lies 12 meV per atom below the crystal."]}, "run_times": {"this_property": ["HSE06 single point with band energies (10 atoms, 81 k-points, bands at 2 k-points): 15 s on 16 vCPUs (AMD EPYC).", "r²SCAN+rVV10 single point with independent-particle optics, 2 runs (10 atoms, 196 k-points): 18 s (1 k-point for the optics, 17 empty bands) and 11 min (30 empty bands) on 4 vCPUs (AMD EPYC).", "Together these used 48 vCPU-minutes."]}}